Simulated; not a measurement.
{"formula": "BaSi4O9", "space_group": "P321", "property": "point defect", "of": {"defect": "interstitial Ba"}, "method": {"name": "HSE06 supercell at one k-point, with the atoms held where r²SCAN left them after a search in PBEsol, and corrected for its size", "program": "VASP 6.6.1, with our DFT code for the band gap and the permittivities, and pydefect 0.10.1 for the correction"}, "notes": ["Charges from +2 to 0 were calculated, in a supercell of 126 atoms whose images lie 11.3 Å apart. There, at one mean-value k-point, away from Γ, VASP relaxed six defect structures with PBEsol, and then, with r²SCAN, the best at each charge that the defect held. A relaxation stops, often at its first step in the second functional, once it is predicted to gain under 4 meV more in the first or 8 meV in the second, and that gain is counted. One that runs out of steps may have up to 50 meV left. The size correction (after Kumagai and Oba) uses a static permittivity of 8.3 to 9.2 by axis.", "Only its likeliest places were calculated, so a lower one may have been missed. Only the nearest neighbours are listed, so longer bonds may be left out.", "The remaining notes are on the crystal's structure and ground state.", "The measured crystal that matches it was made under high pressure, and may be only metastable at normal pressure.", "A real form can lie above another if it is made at high pressure or temperature. DFT can also misrank two forms, as r²SCAN puts rutile above anatase, and hcp Co above bcc.", "The gap in r²SCAN is typically 20 to 30% too narrow, by our tests."], "caution": "Some of these results are doubtful; see the notes after them.", "values": {"host_band_gap_eV": 6.45, "stable_charges": [2, 1, 0], "further_charges_may_be_stable": true, "transition_levels": [{"charges": "+2/+1", "above_valence_band_eV": 4.73, "below_conduction_band_eV": 1.72}, {"charges": "+1/0", "above_valence_band_eV": 6.12, "below_conduction_band_eV": 0.33}]}, "structure": {"cell": {"a": 11.266, "c": 4.487}, "sites": [["Ba", "3e", 0.3343, 0, 0], ["Si", "1a", 0, 0, 0], ["Si", "2d", "1/3", "2/3", 0.9032], ["Si", "3f", 0.8188, 0, 0.5], ["Si", "6g", 0.1477, 0.6649, 0.4125], ["O", "3f", 0.5289, 0, 0.5], ["O", "6g", 0.0713, 0.1491, 0.7657], ["O", "6g", 0.1114, 0.7863, 0.33], ["O", "6g", 0.186, 0.6018, 0.1308], ["O", "6g", 0.2586, 0.7406, 0.6759]], "relaxed_in": "r²SCAN", "starting_structure": "a measured one from the Crystallography Open Database"}, "ground_state": {"method": "r²SCAN", "program": "our DFT code", "energy_above_hull_meV_per_atom": 30, "magnetic_order": "none"}, "notes_on_the_results": {"notes": ["VASP then ran HSE06 on three of the defect's structures and on the perfect cell, with the atoms held. Those are the states that were stable in r²SCAN or might become so, and the hybrid hasn't tested any other charge. The valence-band top is the perfect cell's highest level, moved by r²SCAN's step from its k-point to the true top, and the gap of 6.5 eV is HSE06's by our DFT code.", "As the Fermi level rises through the gap, the defect's charge goes from +2 to +1, then 0. (+2/+1) lies 4.73 eV above the valence-band top and 1.72 eV below the conduction-band bottom. (+1/0) lies 6.12 eV above the valence-band top and 0.33 eV below the conduction-band bottom. No negative state was found to be stable in the gap.", "Counting from the valence-band top, the study from r²SCAN's energies, in the same gap, has (+2/+1) at 4.73 eV; (+1/0) at 6.14 eV.", "At a charge of +2, it has 7 O at 2.50 to 2.75 Å, and 2 Ba atoms have moved 0.9 to 1.0 Å away from it. At a charge of +1, with one unpaired electron and 97% of the atoms' spin on four Ba, it has 7 O at 2.53 to 2.78 Å, and 2 Ba atoms have moved 0.9 to 1.0 Å away from it. At a charge of 0, it has 7 O at 2.51 to 2.81 Å, and 2 Ba atoms have moved 1.0 Å away from it.", "No run was made at a negative charge, since the search stops where PBEsol shows no level of the defect's own for more electrons, so such a state isn't ruled out.", "HSE06 often makes so wide a gap too narrow, by a few tenths of an eV or, in the widest, by over 2 eV, so levels may lie further from one edge or both than is given, and one just inside the true gap may be missed.", "The remaining notes are on the crystal's structure and ground state.", "The crystal's relaxation began in space group P3 with 42 atoms in the primitive cell, and ended within 0.03 Å of the higher symmetry of space group P321.", "Another structure of this formula, one from the Materials Project in space group P-6c2, lies 21 meV per atom below the crystal."], "on_the_method": {"known_error": "This sort of defect wasn't checked systematically, but donors' levels deeper than 0.1 eV were 0.3 eV from measured ones on average, and anion vacancies' 0.5 eV."}}, "run_times": {"this_property": ["Our DFT code, r²SCAN single point (42 atoms, 20 k-points): 67 s on 4 vCPUs (AMD EPYC 7R43).", "Our DFT code, HSE06 single point with band energies (42 atoms, 20 k-points, bands at 1 k-point): 3.0 min on 16 vCPUs (AMD EPYC).", "Our DFT code, r²SCAN single point with band energies (42 atoms, 45 k-points, bands at 4 k-points): 14 s on 16 vCPUs (AMD EPYC).", "Our DFT code, r²SCAN DFPT Γ-point phonons, permittivity and Born charges with their ground state (42 atoms, 20 k-points, further k-points of its own for the field's response): 2.5 min on 16 vCPUs (AMD EPYC).", "pydefect, finite-size charge corrections, 8 runs: 2 to 4 s each on 4 vCPUs, summing to 25 s.", "Its runs, timed or not, include those on the perfect crystal, and the semilocal search for the defect's structures."]}}